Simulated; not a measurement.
{"formula": "NaSmTiO4", "space_group": "P4/nmm", "property": "band gap", "method": {"name": "HSE06, without phonons or spin–orbit coupling", "program": "our DFT code"}, "notes": ["HSE06's band edges were sought on its k-mesh, at points where the ground state's bands lie at or near their edges, and where its own levels pointed to a narrower gap. So a place that symmetry doesn't fix is usually taken from those bands, and is only rough.", "Real 4f levels can lie within the gap, and absorb light below it.", "Coordinates of k are in the reciprocal axes of the conventional cell.", "The remaining notes are on the crystal's structure and ground state.", "Sm is calculated as trivalent, with its 4f electrons held in the core, so their moment and levels are left out. Its PAW file is pslibrary's, regenerated with an added f projector that was set by agreement with VASP.", "Sm's empty 4f level may really lie below the conduction band, and narrow the gap."], "structure": {"origin_choice": 2, "cell": {"a": 3.703, "c": 12.916}, "sites": [["Na", "2c", 0.25, 0.25, 0.0824], ["Sm", "2c", 0.25, 0.25, 0.3927], ["Ti", "2c", 0.25, 0.25, 0.7698], ["O", "2c", 0.25, 0.25, 0.5687], ["O", "2c", 0.25, 0.25, 0.9053], ["O", "4f", 0.75, 0.25, 0.2687]], "relaxed_in": "r²SCAN", "starting_structure": "a calculated one from the Materials Project"}, "values": {"band_gap_eV": 4.26, "gap_type": "indirect, but nearly direct", "valence_top_at": "near k = (0.15, 0, 0)", "conduction_bottom_at": "Γ", "least_direct_gap_eV": 4.28, "least_direct_gap_at": "Γ"}, "ground_state": {"method": "r²SCAN", "program": "our DFT code", "energy_above_hull_meV_per_atom": 9, "band_gap_eV": 3.02, "magnetic_order_without_4f_moments": "none"}, "notes_on_the_results": {"notes": ["At their nearest, the two edges' k-points lie 0.25 Å⁻¹ apart."], "on_the_method": {"known_error": "In our tests on 35 oxides of early transition metals to which it gave over 4 eV, HSE06's gap was always wider than the measured one, mostly an edge of absorption, by 1.0 eV on average."}}, "run_times": {"this_property": ["Our DFT code, HSE06 single point with band energies (14 atoms, 36 k-points, bands at 4 k-points): 32 s on 16 vCPUs (AMD EPYC)."]}}